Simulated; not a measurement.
{"formula": "Ag2SeBr5", "space_group": "Cmcm", "property": "orbital make-up of the electronic states", "method": {"name": "r²SCAN+rVV10, with Löwdin's projections of the states", "program": "our DFT code", "known_error": "In our tests on 61 crystals, our DFT code and VASP agreed within 0.05 eV on a centre and 1 point on a share nine times in ten, but another choice of orbitals often changes a share by 10 to 60% of itself, and typically moves a centre by 0.1 eV, or by 0.3 for an early metal's d and 0.7 for a metal's p."}, "notes": ["Our DFT code projects the states on free atoms' orbitals, made orthogonal by Löwdin's method, and our own script averages over energy, so counts and shares are approximate.", "A shell's centre is the mean energy of the middle 80% of its filled states, over all its element's atoms, and its marks are the means around their 10% and 90% points. Its count includes its share of the bonds, so a formally empty shell has one too.", "Energies are from the Fermi level, and states are counted down to −12 eV, or −17 for Se 4p and Br 4p. A shell may have gaps between its marks, so its centre is a mean and needn't be a level. Weight in a distant band can pull a mark far out, and the centre too.", "Densities of states are of both spins, and are converged to about 5%, except beside narrow peaks and in dips. Those at the Fermi level are averaged over about 0.1 eV, so beside a steep edge they take in its tail.", "The rest of the states lies in shells that aren't named, such as most elements' outer s, or in no orbital, as between the atoms. Most metals' empty p shells aren't projected on, so their neighbours' counts and shares take in part of that weight.", "These states are calculated without spin–orbit coupling, which would split Br 4p and Se 4p."], "caution": "The crystal's structure or ground state is in some doubt; see the notes after the results.", "values": {"filled_shells": {"Ag 4d": {"electrons_per_atom": 9.9, "centre_eV": -3.13, "lower_mark_eV": -4.3, "upper_mark_eV": -1.6}, "Se 4p": {"electrons_per_atom": 3.5, "centre_eV": null, "lower_mark_eV": null, "upper_mark_eV": -1.3}, "Br 4p": {"electrons_per_atom": 5.3, "centre_eV": -3.22, "lower_mark_eV": -5.5, "upper_mark_eV": -1.4}}, "states_at_the_fermi_level_per_eV_per_atom": 0.063, "mean_states_per_eV_per_atom_in_ranges_from_the_fermi_level": {"−1.5 to 0 eV": 0.47, "−0.3 to 0 eV": 0.064, "0 to 0.3 eV": 0.065, "0 to 1.5 eV": 0.25}, "shares_at_the_fermi_level_percent": {"Se 4p": 49, "Br 4p": 45, "Ag 4d": 1, "the rest": 4}, "states_at_the_fermi_level_per_eV_per_atom_of_its_element": {"Ag 4d": 0.004, "Se 4p": 0.25, "Br 4p": 0.046}}, "structure": {"cell": {"a": 5.789, "b": 12.212, "c": 12.787}, "sites": [["Ag", "8f", 0, 0.1859, 0.0614], ["Se", "4c", 0, 0.7946, 0.25], ["Br", "4c", 0, 0.2882, 0.25], ["Br", "8f", 0, 0.0564, 0.6169], ["Br", "8f", 0, 0.3538, 0.5928]], "relaxed_in": "r²SCAN+rVV10", "starting_structure": "a calculated one from the Alexandria database"}, "ground_state": {"method": "r²SCAN+rVV10", "program": "our DFT code", "energy_above_hull_meV_per_atom": 67, "magnetic_order": "none"}, "notes_on_the_results": {"notes": ["Part of Se 4p lies far down, among the s bands, which pull its lower mark down to −9.6 eV, and can pull its centre too, which comes out at −5.08 eV, so neither is given as a value.", "Within 1.5 eV of the Fermi level the density of states, per eV and atom and averaged over about 0.1 eV, is highest (1.02) at −1.30 eV. Within 1.5 eV of the Fermi level it is lowest (0.063) at the Fermi level.", "The remaining notes are on the crystal's structure and ground state.", "The crystal's relaxation moved far from the starting structure.", "In our runs, under 1% of the halogen-rich crystals that began from a measured structure were metals without moments. So the real crystal may distort, split its valences or take moments, and have a gap, though HSE06 seldom opened one in such a metal's own structure."]}, "run_times": {"this_property": ["Our DFT code, r²SCAN+rVV10 single point with density of states (16 atoms, 147 k-points, 1,014-point k-mesh for the density of states): 1.7 min on 16 vCPUs (Intel Xeon)."]}}